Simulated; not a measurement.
{"formula": "K3CuCd2F9", "space_group": "C2/m", "property": "magnetic ordering temperature, exchange couplings and magnons", "method": {"name": "r²SCAN+U (U = 3 eV on Cu) fit to collinear orders' energies, with a classical Monte Carlo", "program": "The DFT code and UppASD 6.0.2", "known_error": "Our tests had too few crystals with such spins to give its error."}, "notes": ["These values belong to the calculated collinear order, which may well not be the real one, and another order would have others.", "The couplings are from the energies of collinear orders, with the relaxed crystal held. 13 runs were made, in cells of up to 60 atoms. The k-meshes have 12 to 24 points.", "The Curie–Weiss temperature is much rougher than an ordering temperature, and can have the wrong sign where couplings compete.", "With the same couplings, quantum spins S would have mean-field and Curie–Weiss temperatures (S + 1)/S times as large as these classical ones.", "With a U the couplings and magnons may still be too strong. Classical spins order too low, which can hide that in the temperature.", "The remaining notes are on the crystal's structure and ground state.", "In our tests on five chlorides and bromides, the gap in r²SCAN with a U was up to 1.5 eV too narrow. We have tested no fluoride, whose gap may be several eV too narrow.", "r²SCAN+U can choose the wrong magnetic order, or give one to a crystal that really has none.", "With a U, an order of the d orbitals can distort a crystal far more than it really does."], "caution": "Some of these results are doubtful; see the notes after them.", "structure": {"cell": {"a": 10.344, "b": 6.035, "c": 7.372, "beta": 92.03}, "sites": [["K", "2a", 0, 0, 0], ["K", "4i", 0.3383, 0, 0.3257], ["Cu", "2c", 0, 0, 0.5], ["Cd", "4i", 0.3271, 0, 0.8164], ["F", "2b", 0, 0.5, 0], ["F", "4e", 0.25, 0.25, 0], ["F", "4i", 0.1264, 0, 0.6908], ["F", "8j", 0.1039, 0.2437, 0.3658]], "relaxed_in": "r²SCAN+U (U = 3 eV on Cu)", "starting_structure": "a calculated one from the Alexandria database"}, "values": {"neel_temperature_K": null}, "ground_state": {"method": "r²SCAN+U", "program": "dft", "energy_above_hull_meV_per_atom": 21, "magnetic_order": "antiferromagnetic"}, "notes_on_the_results": {"notes": ["Without a U, this fit gave KCuF₃ five times its measured temperature, so with spins on Cu none of the figures below is given as a value.", "They are fitted to E = −Σ J e·e over pairs of unit vectors, so a positive J favours parallel spins. There are 4 couplings, out to 9.4 Å, which take in those of longer bonds. The fit misses the energies by 0.00 meV per spin, where those energies span 0.90 meV per spin. The spins are Cu 1.0 μB, by the orders' net moments.", "The chief couplings in meV, each with the first atom's number of such neighbours and how their spins lie: Cu–Cu −0.21 (4 at 5.99 Å, opposed), −0.19 (2 at 6.04 Å, parallel), −0.02 (2 at 7.37 Å, parallel), −0.01 (4 at 9.35 Å, opposed).", "All of one atom's couplings add up to: Cu +0.48 meV. In such a sum each counts as positive where it favours this order. In the model, parallel spins lie 0.90 meV per spin above this order, with the structure held.", "Cooled in UppASD, the model ends in a spiral or canted state, 0.07 meV per spin below this order. That gain is 23.7% of the cooled state's energy. In that state the Cu–Cu pairs at 5.99 Å that are opposed in this order have a mean cosine of −0.50, and the Cu–Cu pairs at 6.04 Å that are parallel in this order have a mean cosine of −0.50.", "In a classical Monte Carlo (UppASD) the cooled state orders at 0.90 K, against 2.5 K in mean field. That state isn't the collinear order that was calculated. In one direction its order has next to no stiffness, since its layers or chains are hardly coupled or since couplings cancel, and a lone layer or chain of such spins never quite orders. So the Monte Carlo's figure is only an estimate: the temperature at which the order spreads across the finite sample that was simulated, or across one of its layers. Whether and where the real crystal orders would depend on its anisotropy and on quantum fluctuations, which are left out. The Curie–Weiss temperature is −5.1 K for these classical spins.", "The remaining notes are on the crystal's structure and ground state.", "The crystal's relaxation began in space group P-3m1 with 15 atoms in the primitive cell, and didn't keep that symmetry."]}, "run_times": {"this_property": ["r²SCAN+U single point, 13 runs (spin-polarised): from 13 s (30 atoms, 24 k-points) to 46 s (60 atoms, 12 k-points) on 16 vCPUs (Intel Xeon), summing to 6.8 min.", "UppASD, classical Heisenberg Monte Carlo temperature scan with the model's ground state (2 spins and 12 couplings per cell, supercells of some thousands of spins): 32 s on 16 vCPUs (AMD EPYC).", "Together these used 2.0 vCPU-hours."]}}